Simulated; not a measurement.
{"formula": "CeSb", "space_group": "Fm-3m", "property": "band gap", "method": {"name": "HSE06, without phonons or spin–orbit coupling", "program": "dft", "known_error": "In our tests HSE06 closed several narrow gaps, of up to 0.3 eV, and an optical one of 0.75 eV. A zero can also be false where the real crystal has a lower symmetry."}, "notes": ["The run keeps the crystal's symmetry, so it could miss a gap that needs orbitals or charges to order.", "The remaining notes are on the crystal's structure and ground state.", "r²SCAN leaves the 4f electron of trivalent Ce at the Fermi level, which can make an insulator a metal. A partly filled 4f shell has several states in r²SCAN, and a calculation can end in one that is up to 0.1 eV per atom above the lowest.", "r²SCAN+rVV10 can give a metal moments that are too large, or that the real one lacks, and can choose the wrong order."], "caution": "The crystal's structure or ground state is in some doubt; see the notes after the results.", "values": {"band_gap_eV": 0.0}, "measured": ["Measured: band gap 0 eV (a metal, no gap)."], "structure": {"cell": {"a": 6.451}, "sites": [["Ce", "4a", 0, 0, 0], ["Sb", "4b", 0.5, 0.5, 0.5]], "relaxed_in": "r²SCAN+rVV10", "starting_structure": "a calculated one from the Materials Project"}, "ground_state": {"method": "r²SCAN+rVV10", "program": "dft", "energy_above_hull_meV_per_atom": 0, "band_gap_eV": 0.0, "band_gap_with_spin_orbit_eV": 0.0, "magnetic_order": "antiferromagnetic", "kind_of_order_is_decided_in_this_method": false}, "notes_on_the_results": {"notes": ["The remaining notes are on the crystal's structure and ground state.", "The magnetic order is undecided, since the lowest states are too close to rank with confidence."]}, "run_times": {"this_property": ["HSE06 single point with band energies, with its SCF unconverged (4 atoms, 108 k-points, bands at 3 k-points, spin-polarised): 18 s on 16 vCPUs (AMD EPYC).", "HSE06 single point with band energies, 2 runs (4 atoms, 108 k-points, bands at 3 k-points, spin-polarised): 54 to 81 s each on 16 vCPUs (AMD EPYC).", "PBEsol+U single point, 2 runs (4 atoms, 25 k-points, spin-polarised): 3 to 4 s each on 4 vCPUs (AMD EPYC).", "PBEsol+U search for the lowest filling of the orbitals (4 atoms, 25 k-points, spin-polarised, light settings): 11 s on 4 vCPUs (AMD EPYC).", "Together these used 42 vCPU-minutes."]}}